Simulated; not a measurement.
{"formula": "AuGaTe", "space_group": "P2_1/c", "property": "Bader charges", "method": {"name": "r²SCAN+rVV10, with Bader's analysis of the density", "program": "our DFT code", "known_error": "In our tests on over 100 crystals, our DFT code's and VASP's mean charges of an element differed by 0.01 e in the median, and by about 0.3 e at most, in perchlorates, where our DFT code's match a calculation with all the electrons."}, "notes": ["A Bader charge is not an oxidation state: in a salt it's usually smaller, and in an alloy it also counts how the atoms share the space.", "Our own script averages the atoms' charges, and gives any maximum of the density on a bond between two like atoms of a non-metal or metalloid to those atoms.", "The values leave out spin–orbit coupling.", "The remaining notes are on the crystal's structure and ground state.", "Without spin–orbit coupling, a narrow gap in r²SCAN+rVV10 of a compound of Sb, Te, Hg or Tl can be too wide as well as too narrow."], "structure": {"cell": {"a": 6.75, "b": 6.588, "c": 7.493, "beta": 115.87}, "sites": [["Au", "4e", 0.2329, 0.238, 0.2467], ["Ga", "4e", 0.1192, 0.6064, 0.7965], ["Te", "4e", 0.3535, 0.6201, 0.1992]], "relaxed_in": "r²SCAN+rVV10", "starting_structure": "a calculated one from the Alexandria database"}, "values": {"mean_charges_e": {"Au": -0.49, "Ga": 0.74, "Te": -0.25}, "mean_basin_volumes_Å3": {"Au": 27.0, "Ga": 16.4, "Te": 31.6}}, "ground_state": {"method": "r²SCAN+rVV10", "program": "our DFT code", "energy_above_hull_meV_per_atom": 34, "magnetic_order": "none"}, "run_times": {"this_property": ["Our DFT code, r²SCAN+rVV10 single point with Bader charges (12 atoms, 120 k-points): 17 s on 16 vCPUs (AMD EPYC)."]}}